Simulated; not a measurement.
{"formula": "Cs8CmO6", "space_group": "P-1", "property": "band gap", "method": {"name": "HSE06, without phonons or spin–orbit coupling, but for the values that name the coupling", "program": "dft", "known_error": "We have no test on such magnets, and in our tests on four magnetic dioxides of actinides HSE06 missed the measured gap by 0.3 eV on average."}, "notes": ["The least direct gap is taken within one spin.", "HSE06's band edges were sought on its k-mesh, at points where the ground state's bands lie at or near their edges, and where its own levels pointed to a narrower gap. So a place that symmetry doesn't fix is usually taken from those bands, and is only rough.", "That is with the moments along c, and is only an estimate, since a magnet's band edges may be other states in the two methods.", "Coordinates of k are in the reciprocal axes of the conventional cell.", "The remaining notes are on the crystal's structure and ground state.", "Nearly all the compounds of Cm from which the hull is built are copies of like elements' compounds, so a missing competing phase is likelier than usual.", "A partly filled 5f shell has several states in r²SCAN, and a calculation can end in one that is up to 0.1 eV per atom above the lowest, with another gap and another ranking of the magnetic orders. An order of the 5f electrons can distort a crystal far more here than it really does: in our tests it strained a cubic one by 3.5%.", "The ground state's moments on curium are the spins alone, without the orbital moments that spin–orbit coupling brings. The real moments on curium, and their order, may be quite different, or they may vanish.", "r²SCAN puts the filled 5f levels of curium too high and the empty ones too low, so the real gap may be much wider than r²SCAN's, as it was by 1.5 to 2 eV in our tests of three dioxides.", "r²SCAN+rVV10 can choose the wrong magnetic order, or give one to a crystal that really has none."], "caution": "The crystal's structure or ground state is in some doubt; see the notes after the results.", "structure": {"cell": {"a": 7.158, "b": 7.186, "c": 10.037, "alpha": 110.74, "beta": 90.11, "gamma": 119.87}, "sites": [["Cs", "2i", 0.1017, 0.5502, 0.3168], ["Cs", "2i", 0.2391, 0.1324, 0.6822], ["Cs", "2i", 0.3275, 0.655, 0], ["Cs", "2i", 0.4475, 0.2053, 0.3086], ["Cm", "1a", 0, 0, 0], ["O", "2i", 0.0504, 0.8452, 0.1651], ["O", "2i", 0.199, 0.9123, 0.8654], ["O", "2i", 0.3128, 0.3736, 0.1642]], "relaxed_in": "r²SCAN+rVV10", "starting_structure": "a guess, made by putting other elements into another crystal's structure, with its cell estimated from like compounds, by learned potentials and a fit to DFT's volumes"}, "values": {"band_gap_eV": 1.83, "gap_type": "indirect, but nearly direct", "valence_top_at": "zone-boundary point k = (0.5, −0.5, 0.5)", "conduction_bottom_at": "near k = (−0.22, 0.1, 0.13)", "least_direct_gap_eV": 1.86, "least_direct_gap_at": "near k = (−0.22, 0.1, 0.13)", "band_gap_with_spin_orbit_eV": 1.79}, "ground_state": {"method": "r²SCAN+rVV10", "program": "dft", "energy_above_hull_meV_per_atom": 38, "band_gap_eV": 0.74, "band_gap_with_spin_orbit_eV": 0.7, "magnetic_order": "ferromagnetic", "kind_of_order_is_decided_in_this_method": false}, "notes_on_the_results": {"notes": ["Both edges belong to the majority spin.", "The gap with spin–orbit coupling is HSE06's, less the 0.04 eV that the coupling takes from the gap in r²SCAN+rVV10 on this structure.", "The remaining notes are on the crystal's structure and ground state.", "The crystal's relaxation began in space group R-3 with 15 atoms in the primitive cell, and didn't keep that symmetry.", "The magnetic order is undecided, since the lowest states are too close to rank with confidence. The spins lie 7.2 Å or more apart and hardly couple, so they would be paramagnetic at all but the lowest temperatures."]}, "run_times": {"this_property": ["HSE06 single point with band energies, 2 runs (15 atoms, 18 k-points, bands at 10 k-points, spin-polarised): 10 to 12 min each on 16 vCPUs (Intel Xeon).", "PBEsol+U single point, 2 runs (15 atoms, 8 k-points, spin-polarised): 29 to 33 s each on 4 vCPUs (Intel Xeon).", "PBEsol+U search for the lowest filling of the orbitals (15 atoms, 8 k-points, spin-polarised, light settings): 4.7 min on 4 vCPUs (Intel Xeon).", "Together these used 6.5 vCPU-hours."]}}